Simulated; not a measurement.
{"formula": "NaIn2F7", "space_group": "Cmmm", "property": "band gap", "method": {"name": "HSE06, without phonons or spin–orbit coupling, but for the values that name the coupling", "program": "dft"}, "notes": ["Coordinates of k are in the reciprocal axes of the conventional cell."], "values": {"band_gap_eV": 6.04, "gap_type": "indirect", "valence_top_at": "zone-boundary point k = (0, 1, 0.5)", "conduction_bottom_at": "Γ", "least_direct_gap_eV": 6.1, "least_direct_gap_at": "Γ", "band_gap_with_spin_orbit_eV": 6.05}, "structure": {"cell": {"a": 6.686, "b": 10.628, "c": 4.113}, "sites": [["Na", "2a", 0, 0, 0], ["In", "4j", 0, 0.3044, 0.5], ["F", "2c", 0.5, 0, 0.5], ["F", "4i", 0, 0.2868, 0], ["F", "8q", 0.1886, 0.1394, 0.5]], "relaxed_in": "r²SCAN", "starting_structure": "a calculated one from the Alexandria database"}, "ground_state": {"method": "r²SCAN", "program": "dft", "energy_above_hull_meV_per_atom": 51, "band_gap_eV": 4.69, "magnetic_order": "none"}, "notes_on_the_results": {"notes": ["The gap with spin–orbit coupling is HSE06's, plus the 0.01 eV that the coupling adds to the gap in r²SCAN on this structure."], "on_the_method": {"known_error": "In our tests on 19 halides to which it gave over 6 eV, HSE06 was 2 eV narrower than the measured gap on average."}}, "run_times": {"this_property": ["HSE06 single point with band energies (10 atoms, 45 k-points, bands at 6 k-points): 9 s on 16 vCPUs (Intel Xeon).", "r²SCAN+SOC single point with band energies (10 atoms, 72 k-points, with a search for the band edges over many further k-points): 8 s on 16 vCPUs (Intel Xeon).", "Together these used 4.5 vCPU-minutes.", "Of these, the runs added for a study of the band edges with spin–orbit coupling (methods run: r²SCAN+SOC) used 2.1 vCPU-minutes.", "A calculation may also rest on runs that weren't added for it."]}}